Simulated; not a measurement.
{"formula": "Cu2HfTe2S", "space_group": "C2/m", "property": "refractive index and optical absorption", "method": {"name": "r²SCAN by independent particles, moved to HSE06's gap, without excitons, local fields, phonons or spin–orbit coupling", "program": "dft", "known_error": "In our tests on 54 crystals with direct gaps over 1.2 eV, it missed the refractive index measured below the gap by 3% on average, while Abbe numbers were about a quarter too high, and absorption near the edge was often only half the measured."}, "notes": ["If p, d or f levels of Te form a band edge, spin–orbit coupling mixes them, which can brighten a weak or forbidden transition, though not one that parity forbids, and can shrink the spread between polarisations.", "The onsets share the error of HSE06's gap. In our tests on nine compounds of Cu with an early transition metal, HSE06 was usually too wide, by 0.3 eV on average, and in two such oxides of Ag it was within 0.25.", "Coordinates of k are in the reciprocal axes of the conventional cell.", "The remaining notes are on the crystal's structure and ground state.", "r²SCAN puts Cu's and Ag's filled d levels too high, so such a compound's gap is typically 0.6 to 1.1 eV too narrow, and can close."], "caution": "Some of these results are doubtful; see the notes after them.", "values": {"refractive_index_at_long_wavelengths": 3.25, "electronic_permittivity": 10.6, "refractive_index_at_589_nm": 3.82, "refractive_index_at_589_nm_by_polarisation": {"along b": 3.65, "at 22° from a": 3.65, "at 13° from c": 4.14}, "birefringence_at_long_wavelengths": 0.307, "birefringence_at_589_nm": 0.494, "abbe_number": null, "onset_of_direct_absorption_at_1_per_μm_eV": 1.21, "onset_above_band_gap_eV": 0.2, "onset_of_direct_absorption_at_10_per_μm_eV": 1.99, "direct_absorption_at_589_nm_per_μm": 13, "efficiency_of_an_ideal_solar_cell_0.5_μm_thick_by_direct_absorption_percent": 25.8}, "structure": {"cell": {"a": 19.547, "b": 3.986, "c": 7.227, "beta": 98.42}, "sites": [["Cu", "4i", 0.0415, 0, 0.1614], ["Cu", "4i", 0.2872, 0, 0.5772], ["Hf", "4i", 0.3608, 0, 0.9498], ["Te", "4i", 0.2505, 0, 0.2161], ["Te", "4i", 0.4209, 0, 0.625], ["S", "4i", 0.083, 0, 0.8789]], "relaxed_in": "r²SCAN", "starting_structure": "a calculated one from the Open Quantum Materials Database"}, "ground_state": {"method": "r²SCAN", "program": "dft", "energy_above_hull_meV_per_atom": 26, "magnetic_order": "none"}, "notes_on_the_results": {"notes": ["Every transition is moved up by 0.46 eV, which makes the least direct gap 1.19 eV, as in HSE06. The band gap in HSE06 is 1.01 eV, and without phonons nothing is absorbed between the two.", "The transition across r²SCAN's least direct gap, at a point near k = (0.11, 0, 0.17), is weak: its Kane energy 2|p|²/m is 0.31 eV, as a mean over polarisations. The first transition at that point whose mean Kane energy is 1 eV or more lies 1.21 eV higher.", "Some polarisation reaches 1 per μm at 1.19 eV, and at 1.61 eV all of them do, a spread of 0.42 eV. The first polarisation lies along b and the last at 13° from c, 90° apart.", "Up to 8 eV, the mean ε₂, smoothed, has a peak of 13 at 2.9 eV.", "Light of 589 nm lies above the direct gap, so the index there is the real part of a complex one, which we haven't tested and which can change fast with the wavelength. The mean index rises by 0.1646 from 656 to 486 nm, for an Abbe number of 17.1, which doesn't count, since the crystal absorbs at or near those wavelengths.", "Sunlight (AM1.5G) offers 47.9 mA/cm² above the band gap of 1.01 eV, of which a film 500 nm thick on a mirror, with no reflection at its front, absorbs 39.4 by direct transitions. With only the radiative loss of a perfect absorber with that gap, a film's efficiency would be 25.8%.", "Spin–orbit coupling, which is left out, narrows the least direct gap by 0.06 eV, and may move the onsets by as much."]}, "run_times": {"this_property": ["HSE06 single point with band energies (12 atoms, 64 k-points, bands at 5 k-points): 73 s on 16 vCPUs (AMD EPYC).", "HSE06 single point (12 atoms, 64 k-points): 3.7 min on 16 vCPUs (AMD EPYC).", "r²SCAN single point with independent-particle optics, 2 runs (12 atoms, 135 k-points): 57 s (1 k-point for the optics, 28 empty bands) and 45 min (62 empty bands) on 4 vCPUs (AMD EPYC).", "Together these used 4.4 vCPU-hours."]}}